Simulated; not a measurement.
{"series": "The residual resistivity of W (bcc) with defects, about 3 for each 100 of all the crystal's sites", "what_changes": "the defect", "about": "These values are gathered from the members' own records, and the series may have further members that aren't given here. A pair of members is compared in the methods that have both. The methods disagree on it if two put it in opposite orders, each by more than any stated margin, and it's otherwise too close to tell if one is within that margin. Signs are counted likewise. A percentage is null where the mean size is within the margin. Agreement between methods doesn't show that they're right.", "quantities": [{"quantity": "the residual resistivity, in µΩ·cm", "methods_and_checks": [{"for": ["Ag on sites of W", "Al on sites of W", "Ar on sites of W", "As on sites of W", "Br on sites of W", "Cl on sites of W", "Cu on sites of W", "F on sites of W", "Ga on sites of W", "Ge on sites of W", "Hf on sites of W", "I on sites of W", "In on sites of W", "Ir on sites of W", "Mg on sites of W", "Ni on sites of W", "P on sites of W", "Pd on sites of W", "Pt on sites of W", "Rh on sites of W", "Ru on sites of W", "S on sites of W", "Sb on sites of W", "Si on sites of W", "Sn on sites of W", "Ti on sites of W", "Zn on sites of W", "Zr on sites of W"], "about": "The Kubo–Greenwood formula on plane-wave DFT in VASP, with our own extrapolation from an added scattering rate η to none, in three random supercells of about 200 sites, with their atoms at rest after relaxations by a learned potential and then PBEsol. The cells' scatter leaves a value unsure by several per cent or more, in all the methods alike, so close members' order is unsure. We didn't calculate whether a crystal would hold so much disorder. We compared about 680 of our results with about 3 defects for each 100 sites, in PBEsol, with the dilute limit by another method and program, which they needn't match exactly. In hosts with ample carriers, about 530 defects with no spin gave a median of 0.99 times that limit, with four fifths between 0.78 and 1.22 times, and all between 0.3 and 2.5. Another 70 weak scatterers, whose limit is under 5 µΩ·cm, gave 0.8 to 2.3 times, and 34 that were run with spin 0.2 to 1.9. In semimetals and other hosts with few carriers, 46 gave 0.1 to 3.3 times. That leaves out the cases that we call unresolved and ten whose guests lay in another place, and no larger amount was compared. The functionals share these errors, so their spread is no bound on them. This method narrowly passed its lab check on crystals. r²SCAN (or PBEsol, for three with moments) was off by a factor of 1.32 on average, where our limit for passing is 1.35, against the measured residual resistivities of 21 crystals with 2 to 26% of vacancies or solutes. It gave 0.6 to 1.3 times the measured value, but 3.5 times for one nitride whose perfect crystal is unstable. It put in the right order all ten pairs that differ only in amount, and whose measured values differ by over 20%. None had interstitials or exchanged atoms, and none was of NiAl, TiN, Ru, Mo, Rh or Ir."}, {"for": ["B between the sites", "C between the sites", "H between the sites", "N between the sites", "O between the sites"], "about": "The Kubo–Greenwood formula on plane-wave DFT in VASP, with our own extrapolation from an added scattering rate η to none, in three random supercells of about 200 sites, with their atoms at rest after relaxations by a learned potential and then PBEsol. That potential alone chose the place between the sites. The cells' scatter leaves a value unsure by several per cent or more, in all the methods alike, so close members' order is unsure. We didn't calculate whether a crystal would hold so much disorder. We compared about 680 of our results with about 3 defects for each 100 sites, in PBEsol, with the dilute limit by another method and program, which they needn't match exactly. In hosts with ample carriers, about 530 defects with no spin gave a median of 0.99 times that limit, with four fifths between 0.78 and 1.22 times, and all between 0.3 and 2.5. Another 70 weak scatterers, whose limit is under 5 µΩ·cm, gave 0.8 to 2.3 times, and 34 that were run with spin 0.2 to 1.9. In semimetals and other hosts with few carriers, 46 gave 0.1 to 3.3 times. That leaves out the cases that we call unresolved and ten whose guests lay in another place, and no larger amount was compared. The functionals share these errors, so their spread is no bound on them. This method narrowly passed its lab check on crystals. r²SCAN (or PBEsol, for three with moments) was off by a factor of 1.32 on average, where our limit for passing is 1.35, against the measured residual resistivities of 21 crystals with 2 to 26% of vacancies or solutes. It gave 0.6 to 1.3 times the measured value, but 3.5 times for one nitride whose perfect crystal is unstable. It put in the right order all ten pairs that differ only in amount, and whose measured values differ by over 20%. None had interstitials or exchanged atoms, and none was of NiAl, TiN, Ru, Mo, Rh or Ir."}], "members": [{"member": "Ag on sites of W", "note": "Spin–orbit coupling, which these values lack, raised the resistivity of a lone defect of their sort by 15% in our other runs.", "r²SCAN": 25.5, "PBEsol": 24.6, "LDA": 23.6}, {"member": "Al on sites of W", "note": "Spin–orbit coupling, which these values lack, raised the resistivity of a lone defect of their sort by 46% in our other runs.", "r²SCAN": 24.4, "PBEsol": 21.6, "LDA": 20.9}, {"member": "Ar on sites of W", "note": "Spin–orbit coupling, which these values lack, raised the resistivity of a lone defect of their sort by 55% in our other runs.", "r²SCAN": 41.5, "PBEsol": 35.2, "LDA": 33.7}, {"member": "As on sites of W", "note": "Spin–orbit coupling, which these values lack, raised the resistivity of a lone defect of their sort by 44% in our other runs.", "r²SCAN": 33.1, "PBEsol": 30.6, "LDA": 29.3}, {"member": "B between the sites", "note": "Spin–orbit coupling, which these values lack, raised the resistivity of a lone defect of their sort by 17% in our other runs.", "r²SCAN": 17.7, "PBEsol": 16.8, "LDA": 16.1}, {"member": "Br on sites of W", "note": "Spin–orbit coupling, which these values lack, raised the resistivity of a lone defect of their sort by 52% in our other runs.", "r²SCAN": 36.1, "PBEsol": 33.1, "LDA": 32.5}, {"member": "C between the sites", "note": "Spin–orbit coupling, which these values lack, raised the resistivity of a lone defect of their sort by 19% in our other runs.", "r²SCAN": 21.2, "PBEsol": 19.7, "LDA": 18.7}, {"member": "Cl on sites of W", "note": "Spin–orbit coupling, which these values lack, raised the resistivity of a lone defect of their sort by 37% in our other runs.", "r²SCAN": 37.9, "PBEsol": 34.8, "LDA": 34.3}, {"member": "Cu on sites of W", "note": "Spin–orbit coupling, which these values lack, raised the resistivity of a lone defect of their sort by 17% in our other runs.", "r²SCAN": 23.5, "PBEsol": 22.9, "LDA": 22.1}, {"member": "F on sites of W", "note": "Spin–orbit coupling, which these values lack, raised the resistivity of a lone defect of their sort by 18% in our other runs. In the relaxation up to 6 of a cell's atoms on sites moved by over 0.6 Å, so many of its defects may have changed their form, and the name says only how they began.", "r²SCAN": 42.9, "PBEsol": 40.1, "LDA": 38.3}, {"member": "Ga on sites of W", "note": "Spin–orbit coupling, which these values lack, raised the resistivity of a lone defect of their sort by 44% in our other runs.", "r²SCAN": 27.9, "PBEsol": 24.3, "LDA": 23.6}, {"member": "Ge on sites of W", "note": "Spin–orbit coupling, which these values lack, raised the resistivity of a lone defect of their sort by 50% in our other runs.", "r²SCAN": 30.3, "PBEsol": 25.6, "LDA": 24.2}, {"member": "H between the sites", "note": "In r²SCAN, PBEsol and LDA a higher range of η moves the value by over 20%.", "r²SCAN": 1.8, "PBEsol": 2.0, "LDA": 2.0}, {"member": "Hf on sites of W", "note": "In r²SCAN, PBEsol and LDA a higher range of η moves the value by over 20%. Spin–orbit coupling, which these values lack, raised the resistivity of a lone defect of their sort by 37% in our other runs.", "r²SCAN": 4.2, "PBEsol": 3.9, "LDA": 3.8}, {"member": "I on sites of W", "note": "Spin–orbit coupling, which these values lack, raised the resistivity of a lone defect of their sort by 60% in our other runs.", "r²SCAN": 32.4, "PBEsol": 31.9, "LDA": 31.3}, {"member": "In on sites of W", "note": "Spin–orbit coupling, which these values lack, raised the resistivity of a lone defect of their sort by 42% in our other runs.", "r²SCAN": 30.9, "PBEsol": 26.5, "LDA": 25.3}, {"member": "Ir on sites of W", "r²SCAN": 17.4, "PBEsol": 16.3, "LDA": 15.1}, {"member": "Mg on sites of W", "note": "In r²SCAN a higher range of η moves the value by over 20%. Spin–orbit coupling, which these values lack, raised the resistivity of a lone defect of their sort by 50% in our other runs.", "r²SCAN": 22.9, "PBEsol": 20.2, "LDA": 19.3}, {"member": "N between the sites", "note": "Spin–orbit coupling, which these values lack, raised the resistivity of a lone defect of their sort by 27% in our other runs.", "r²SCAN": 23.9, "PBEsol": 22.6, "LDA": 21.2}, {"member": "Ni on sites of W", "r²SCAN": 20.4, "PBEsol": 20.8, "LDA": 20.5}, {"member": "O between the sites", "note": "Spin–orbit coupling, which these values lack, raised the resistivity of a lone defect of their sort by 22% in our other runs.", "r²SCAN": 24.1, "PBEsol": 22.7, "LDA": 21.7}, {"member": "P on sites of W", "note": "Spin–orbit coupling, which these values lack, raised the resistivity of a lone defect of their sort by 45% in our other runs.", "r²SCAN": 31.9, "PBEsol": 29.7, "LDA": 28.6}, {"member": "Pd on sites of W", "r²SCAN": 23.7, "PBEsol": 22.9, "LDA": 22.0}, {"member": "Pt on sites of W", "r²SCAN": 23.8, "PBEsol": 23.0, "LDA": 21.5}, {"member": "Rh on sites of W", "r²SCAN": 19.8, "PBEsol": 18.7, "LDA": 17.6}, {"member": "Ru on sites of W", "r²SCAN": 11.4, "PBEsol": 10.7, "LDA": 10.0}, {"member": "S on sites of W", "note": "Spin–orbit coupling, which these values lack, raised the resistivity of a lone defect of their sort by 46% in our other runs.", "r²SCAN": 37.4, "PBEsol": 34.3, "LDA": 33.6}, {"member": "Sb on sites of W", "note": "Spin–orbit coupling, which these values lack, raised the resistivity of a lone defect of their sort by 51% in our other runs.", "r²SCAN": 28.1, "PBEsol": 26.3, "LDA": 25.1}, {"member": "Si on sites of W", "note": "Spin–orbit coupling, which these values lack, raised the resistivity of a lone defect of their sort by 50% in our other runs.", "r²SCAN": 26.3, "PBEsol": 22.6, "LDA": 21.7}, {"member": "Sn on sites of W", "note": "Spin–orbit coupling, which these values lack, raised the resistivity of a lone defect of their sort by 48% in our other runs.", "r²SCAN": 32.0, "PBEsol": 26.5, "LDA": 24.7}, {"member": "Ti on sites of W", "note": "In r²SCAN, PBEsol and LDA a higher range of η moves the value by over 20%. Spin–orbit coupling, which these values lack, raised the resistivity of a lone defect of their sort by 56% in our other runs.", "r²SCAN": 3.2, "PBEsol": 2.8, "LDA": 2.8}, {"member": "Zn on sites of W", "note": "Spin–orbit coupling, which these values lack, raised the resistivity of a lone defect of their sort by 35% in our other runs.", "r²SCAN": 25.8, "PBEsol": 24.3, "LDA": 23.2}, {"member": "Zr on sites of W", "note": "In r²SCAN, PBEsol and LDA a higher range of η moves the value by over 20%. Spin–orbit coupling, which these values lack, raised the resistivity of a lone defect of their sort by 40% in our other runs.", "r²SCAN": 3.9, "PBEsol": 3.7, "LDA": 3.6}], "agreement": {"margin": 2.0, "all methods": {"on_each_member's_sign": {"agree": 32, "disagree": 0, "too_close_to_tell": 1}, "on_each_pair's_order": {"agree": 421, "disagree": 0, "too_close_to_tell": 107}}, "PBEsol against r²SCAN": {"on_each_member's_sign": {"agree": 32, "disagree": 0, "too_close_to_tell": 1}, "on_each_pair's_order": {"agree": 428, "disagree": 0, "too_close_to_tell": 100}, "mean_difference": -1.99, "mean_absolute_difference_as_percent_of_the_mean_size": 8.3, "mean_absolute_difference_in_changes_between_members_as_percent_of_their_mean_size": 15.7}, "LDA against r²SCAN": {"on_each_member's_sign": {"agree": 32, "disagree": 0, "too_close_to_tell": 1}, "on_each_pair's_order": {"agree": 424, "disagree": 0, "too_close_to_tell": 104}, "mean_difference": -2.89, "mean_absolute_difference_as_percent_of_the_mean_size": 11.9, "mean_absolute_difference_in_changes_between_members_as_percent_of_their_mean_size": 18.7}}}]}